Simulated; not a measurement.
{"formula": "Ba2SeO5", "space_group": "I4mm", "property": "relaxed structure and formation energy", "method": {"name": "r²SCAN", "program": "dft", "known_error": "On oxides and halides in our tests, it missed measured formation enthalpies by 0.07 eV per atom and volumes by 1% on average. Its competing phases and elements may have used one too. Put on one zero, their energies agreed within 0.13 meV per atom in nine of ten, but about one magnetic run in fifty ended in another state."}, "notes": ["A learned potential took the relaxation's first steps, and DFT finished it. No distortion of lower symmetry was looked for, except any that an order of spins or orbitals brings, so the crystal may be unstable against one.", "The hull is built from a list of measured and predicted phases of these elements, in the same method. Most of those were relaxed by a learned potential and then loosely by DFT, which in a few left the potential's cell as it was.", "A label such as O1 counts that element's sites, in the structure's order.", "The formation energy is relative to bcc Ba, trigonal Se and O₂ molecules.", "Our list of phases has no other structure of this formula, so none was compared.", "The gap in r²SCAN is typically 20 to 30% too narrow, by our tests."], "caution": "Some of these results are doubtful; see the notes after them.", "values": {"formation_energy_eV_per_atom": -2.067, "energy_above_hull_meV_per_atom": 28, "cohesive_energy_eV_per_atom": 4.67, "band_gap_eV": 2.6, "gap_is_direct": true, "least_direct_gap_eV": 2.6, "density_g_per_cm3": 5.25, "volume_Å3_per_atom": 17.15, "magnetic_order": "none", "dimensions_of_bonding": 3, "is_polar": true, "nearest_neighbours_Å": {"Se–O": 1.67, "Ba–O": 2.74}, "neighbours": {"Ba": "10 O (4 at 2.74, 2 at 3.00 and 4 at 3.03 Å)", "Se": "5 O (1 at 1.67 and 4 at 1.77 Å) [SeO₅ square pyramid]", "O1": "1 Se at 1.67 Å and 4 Ba at 3.00 Å", "O2": "1 Se at 1.77 Å and 4 Ba (2 at 2.74 and 2 at 3.03 Å)"}, "shortest_distances_of_other_pairs_Å": {"Ba–Ba": 3.82}, "lowest_mixture_of_other_formulas": [{"formula": "BaSeO4", "space_group": "Pnma", "share_of_atoms": 0.75, "formation_energy_eV_per_atom": -1.875, "structure_is_from": "the Materials Project"}, {"formula": "BaO", "space_group": "Fm-3m", "share_of_atoms": 0.25, "formation_energy_eV_per_atom": -2.759, "structure_is_from": "the Materials Project"}], "energy_above_that_mixture_meV_per_atom": 28}, "structure": {"cell": {"a": 5.99, "c": 7.648}, "sites": [["Ba", "4b", 0, 0.5, 0], ["Se", "2a", 0, 0, 0.2294], ["O", "2a", 0, 0, 0.0107], ["O", "8c", 0.2044, 0.2044, 0.2781]], "relaxed_in": "r²SCAN", "before_relaxation": {"source": "a calculated one from the Alexandria database", "space_group": "I4mm", "cell": {"a": 6.076, "c": 7.779}, "sites": [["Ba", "4b", 0, 0.5, 0], ["Se", "2a", 0, 0, 0.2327], ["O", "2a", 0, 0, 0.014], ["O", "8c", 0.2048, 0.2048, 0.2813]]}}, "notes_on_the_results": {"notes": ["In a separate calculation of its elastic constants at 0 K, a strain lowered the structure's energy, so it came out mechanically unstable. These values are for it undistorted.", "Through its 10 O, Ba shares faces with 6 Ba and 2 Se, edges with 2 Se, and corners with 10 Ba. Through its 5 O, Se shares faces with 4 Ba, and edges with 4 Ba.", "The relaxed crystal is itself among the listed phases, one from Alexandria.", "No moments survive from a start with parallel spins.", "The band gap is direct, at Γ."]}, "run_times": {"relaxation_and_ground_state": ["The learned potential PET-MAD, first guess at the structure, which DFT may not use (8 atoms): 14 s on 4 vCPUs (AMD EPYC).", "r²SCAN single point, 2 runs (8 atoms): 6 s (75 k-points, spin-polarised) and 8 s (7×7×7 k-mesh) on 4 vCPUs.", "r²SCAN relaxation (8 atoms, 75 k-points, 5 steps): 7 s on 4 vCPUs (Intel Xeon Platinum 8488C).", "r²SCAN single point with band energies, 2 runs (8 atoms, 75 k-points): 3 s (bands at 8 k-points) and 7 s (bands at 56 k-points) on 4 vCPUs.", "Together these used 3.0 vCPU-minutes."]}}